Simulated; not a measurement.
{"formula": "NbRhTe5", "space_group": "Cmcm", "property": "band gap", "method": {"name": "HSE06, without phonons or spin–orbit coupling, but for the values that name the coupling", "program": "dft", "known_error": "In our tests HSE06 closed several narrow gaps, of up to 0.3 eV, and an optical one of 0.75 eV. A zero can also be false where the real crystal has a lower symmetry."}, "notes": ["The calculation keeps the crystal's symmetry, so it could miss a gap that needs orbitals or charges to order, or atoms to pair."], "values": {"band_gap_eV": 0.0, "band_gap_with_spin_orbit_eV": 0.0}, "structure": {"cell": {"a": 3.664, "b": 13.256, "c": 15.643}, "sites": [["Rh", "4a", 0, 0, 0], ["Nb", "4c", 0, 0.4853, 0.25], ["Te", "4c", 0, 0.8249, 0.25], ["Te", "8f", 0, 0.0978, 0.1457], ["Te", "8f", 0, 0.3885, 0.0784]], "relaxed_in": "r²SCAN+rVV10", "starting_structure": "a calculated one, made by putting other elements into a structure from the Materials Project or the Crystallography Open Database and relaxing it with the learned potential PET-OMat"}, "ground_state": {"method": "r²SCAN+rVV10", "program": "dft", "energy_above_hull_meV_per_atom": 41, "band_gap_eV": 0.0, "band_gap_with_spin_orbit_eV": 0.0, "magnetic_order": "none"}, "notes_on_the_results": {"notes": ["When HSE06 is made self-consistent with spin–orbit coupling, there is still no gap."]}, "run_times": {"this_property": ["HSE06 single point with band energies (14 atoms, 40 k-points, bands at 8 k-points): 7.0 min on 16 vCPUs (AMD EPYC).", "HSE06 single point (14 atoms, 40 k-points): 3.2 min on 16 vCPUs (AMD EPYC).", "r²SCAN+SOC single point with band energies (14 atoms, 80 k-points, with a search for the band edges over many further k-points): 24 s on 16 vCPUs (AMD EPYC).", "HSE06+SOC single point with band energies (14 atoms, 40 k-points, bands at 2 k-points): 13 min on 16 vCPUs (Intel Xeon).", "r²SCAN single point (14 atoms, 40 k-points): 17 s on 4 vCPUs (Intel Xeon).", "r²SCAN single point (14 atoms, 324 k-points): 21 s on 16 vCPUs (Intel Xeon).", "r²SCAN single point with band energies (14 atoms, 225 k-points, bands at 130 k-points): 33 s on 16 vCPUs (Intel Xeon).", "Together these used 6.6 vCPU-hours."]}}